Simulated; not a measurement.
{"formula": "Ni2Rh3Cu", "space_group": "C2/c", "property": "electric field gradients and quadrupole couplings", "method": {"name": "r²SCAN", "program": "our DFT code", "known_error": "In our tests on 74 crystals, none a known magnet or with a U, 83 quadrupole couplings lay typically 10% from the measured ones, but small ones can be far off, and in four salts with nearly degenerate d orbitals Fe's Mössbauer splittings were mostly 1.6 to 3 times too large."}, "notes": ["The gradients are for atoms at rest. Vzz is the tensor's principal value of largest size. A coupling is the size of eQVzz/h, for the isotope's tabulated quadrupole moment Q (Stone, IAEA, INDC(NDS)-0833, 2021). A site's number counts its element's sites in the structure's order.", "The gradient at Ni is less sure than the known error says. In our repeats of gradients over 0.3 × 10²¹ V/m² that passed our other checks, our DFT code's and VASP's sizes differed by over a quarter at 17 of 48 sites of Ni and 12 of 44 of Ir, against 4% of all others.", "The gradients are those of the magnetic state, whose order, uneven filling of the orbitals or slight distortion can give a site a gradient or an asymmetry that the structure's symmetry forbids. Where it makes a site's atoms differ, the largest is given. An NQR line leaves out the hyperfine field of that order, which would split it.", "The remaining notes are on the crystal's structure and ground state.", "r²SCAN can give a metal moments that are too large, or that the real one lacks, and can choose the wrong order."], "caution": "Some of these results are doubtful; see the notes after them.", "values": {"sites": {"Ni": {"Vzz_1e21_V_per_m2": -1.44, "asymmetry": 0.86, "isotope": "61Ni", "quadrupole_coupling_size_MHz": 5.65, "highest_NQR_line_MHz": 3.15}, "Rh1": {"Vzz_1e21_V_per_m2": 1.98, "asymmetry": 0.11}, "Rh2": {"Vzz_1e21_V_per_m2": -1.07, "asymmetry": 0.9}, "Cu": {"Vzz_1e21_V_per_m2": -0.3, "asymmetry": 0.72, "Vzz_axis": "at 90° to its shortest bond (to Rh)", "isotope": "63Cu", "quadrupole_coupling_size_MHz": 1.58, "highest_NQR_line_MHz": 0.853}}}, "structure": {"cell": {"a": 12.849, "b": 5.187, "c": 4.526, "beta": 89.56}, "sites": [["Ni", "8f", 0.1684, 0.1232, 0.0816], ["Rh", "4e", 0, 0.3739, 0.25], ["Rh", "8f", 0.1684, 0.3709, 0.5878], ["Cu", "4e", 0, 0.8847, 0.25]], "relaxed_in": "r²SCAN", "starting_structure": "a calculated one from the Alexandria database"}, "ground_state": {"method": "r²SCAN", "program": "our DFT code", "energy_above_hull_meV_per_atom": 60, "magnetic_order": "ferromagnetic"}, "notes_on_the_results": {"notes": ["At Cu, a coarser mesh of k-points changes the gradient by 6%.", "By Löwdin's projections, Cu's d orbitals hold 9.71 electrons, and dxy + dx²−y² − (dxz + dyz)/2 − dz² is −0.01, with z along the axis of Vzz. These counts move charge from anions to cations, so they compare only between sites with like neighbours, and to about 0.03 electron. A positive imbalance makes Vzz more positive, but uneven p orbitals, which aren't counted, often outweigh it.", "At Ni, Rh1 and Rh2, a coarser mesh of k-points may change the gradient by up to a quarter, or by 0.04 × 10²¹ V/m² where it is small.", "Where the asymmetry is near 1, Vzz's sign and axis say little.", "The remaining notes are on the crystal's structure and ground state.", "The ground state leaves out spin–orbit coupling, which is strong on Rh, and can change or remove the moments, and with them the order and any gap."]}, "run_times": {"this_property": ["Our DFT code, r²SCAN single point with electric field gradients, 2 runs (12 atoms, spin-polarised): 72 s (560 k-points) and 4.5 min (1,152 k-points) on 16 vCPUs (Intel Xeon).", "Our DFT code, r²SCAN single point (12 atoms, 560 k-points, spin-polarised): 2.8 min on 16 vCPUs (Intel Xeon).", "Together these used 2.3 vCPU-hours."]}}